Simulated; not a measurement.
{"material": "amorphous SiO₂/largely crystalline HfO₂ with an oxide layer of 50% B and 50% Sc, at 10.9×10¹⁴ cations/cm²", "family": "thinner and thicker dipole layers between amorphous silica and largely crystalline hafnia", "design": {"dopant": "Sc", "codopant": "B", "share": 50, "cations": 12}, "added_cations_1e14_per_cm2": {"B": 5.44, "Sc": 5.44}, "method": "Learned potentials made this structure. NEP89 quenched the two films, and PET-MAD relaxed them, and then, with every mass set to 25 u, melted the middle of the stack at 5000 K, held it at 3200 K for 4.5 ps, cooled it to 1400 K in 9 ps and then to 100 K, and relaxed it. r²SCAN at 500 eV (PAW, Γ point, dipole correction) then relaxed it for up to 12 steps, towards 0.12 eV/Å. Atoms tagged 0 stayed where the potentials put them, and those tagged 2 moved as one body. The undoped stacks' and crystalline oxides' values were calculated beforehand in the DFT code, with the same PAW files. A threshold shift is the vacuum step of a blank, which is the same stack with a layer of HfO₂, less this stack's. The blank's layer has as many cations as this one. What HSE06 adds to the blank is taken from a blank with eight. No cell was tested for whether bonds still join the silica to the hafnia.", "check_against_measurements": "At this dose the method failed its check. With La, Al and Y, mean shifts from the blank were 0.37 V off, where predicting no shift gives 0.29, though the three came out in the measured order. From the stack with no layer, which wasn't the check's zero, they were 0.20 V off. The measured values were interpolated or scaled from other doses, and the other elements and quantities are unchecked at this one. No measured shift was compared for B. Measured with Sc alone, in other stacks: −0.05 V for a whole film of its oxide, with fixed charge taken out (Adachi et al., ECS Transactions 11(4), 157, 2007).", "limits": "There is no silicon channel, gate metal or fixed charge, and the layer was put at the interface by hand. The potentials have no explicit long-range electrostatics. PET-MAD's energies favour large dipoles more than r²SCAN's do, so it probably exaggerates differences between layers. The slab's free faces can set its gap. The melt's height is fixed by an assumed volume for each oxide, which the added thickness mostly repeats.", "note": "This is one small glass. Its step scatters from glass to glass by 0.6 to 1.2 V, depending on the layer, so only the mean of many is a prediction. A state's shares are as the DFT code divides it among the atoms, and another division would give other shares.", "zero_of_the_shifts": "The blank only adds HfO₂ to HfO₂, which should shift nothing, yet its vacuum step lies 0.41 ± 0.05 V from that of the stack with no layer, for an unknown cause. So the zero of these shifts is unsure by about that much, and those from the blank were mostly more negative than the measured ones. This layer's mean shift is negative from the blank and positive from the stack with no layer, so the calculation doesn't show which way it moves a threshold.", "threshold_shift_of_all_cells_V": {"mean": -0.246, "standard_error": 0.081, "cells": 127, "mean_from_the_stack_with_no_layer": 0.161}, "r2SCAN": {"vacuum_step_hafnia_less_silica_eV": 0.374, "slab_gap_eV": 3.873, "highest_filled_state_shares": {"O": 0.96, "Si": 0.0, "Hf": 0.04, "B": 0.0, "Sc": 0.0}, "lowest_empty_state_shares": {"O": 0.66, "Si": 0.25, "Hf": 0.01, "B": 0.01, "Sc": 0.07}, "threshold_shift_V": -1.431, "largest_force_left_eV_per_angstrom": 0.119, "dopants": {"B": {"effective_coordination_number": 2.9, "oxygen_bond_angstrom": 1.367, "share_of_its_oxygens_on_Si": 0.25, "share_of_its_oxygens_on_Hf": 0.44}, "Sc": {"effective_coordination_number": 4.47, "oxygen_bond_angstrom": 2.029, "share_of_its_oxygens_on_Si": 0.35, "share_of_its_oxygens_on_Hf": 0.43}}, "Si_O_Si_bridges": 42, "oxygens_on_one_Si": 11, "O_O_bonds": 0}, "structure_from_the_learned_potentials": {"cell_angstrom": [10.5, 10.5, 30.0], "elements": "O Si O O Si O O O Si O O O Si Si O O Si O O Si Si Si O O O O O O O Si Si O O Si O Si Si O Si O O O O O O O Si O O Si O Si O Si O Si O O O Si O O O Si O O Si Si O O O O O O Hf O O Hf O Hf O Hf O O Hf O O O O O O Hf O O Hf Hf O O Hf O Hf O O O O O O Hf Hf Hf O Hf O Hf Hf O Hf O O O O Hf O O O Hf Hf O O Hf O O O Hf O O Hf O O O Hf O O O B O O O O O O O Sc O O Sc Sc O B Sc B B O O O O Sc B Sc O O O B O", "tags": "111010011110011110000000011011011100110100001000111110100110100100001011222122221211212122112121111122112111112221121122112212211222121112221221111111111111111111111111111111", "positions_angstrom": [[0.63, 6.902, 12.876], [10.132, 0.055, 11.446], [5.941, 6.135, 9.241], [5.727, 4.44, 7.45], [3.082, 7.941, 11.055], [9.86, 3.636, 6.051], [4.069, 10.345, 7.789], [7.578, 7.649, 10.437], [1.4, 0.551, 13.7], [7.032, 4.008, 9.931], [8.271, 7.236, 12.986], [3.89, 1.062, 5.447], [5.192, 7.603, 6.235], [5.477, 2.067, 11.095], [0.98, 5.523, 10.542], [3.226, 5.76, 9.213], [1.708, 6.348, 9.362], [2.062, 2.992, 5.799], [9.553, 6.292, 6.209], [6.739, 4.906, 8.608], [4.602, 10.347, 6.244], [10.162, 10.208, 6.676], [0.714, 2.523, 7.987], [4.682, 3.587, 5.362], [3.867, 2.398, 7.705], [7.025, 9.411, 12.162], [2.574, 1.175, 12.586], [0.279, 1.008, 5.879], [8.925, 2.322, 9.384], [8.482, 8.614, 9.513], [3.622, 2.554, 6.086], [1.863, 7.878, 9.959], [4.973, 0.648, 11.742], [7.174, 7.782, 11.993], [6.201, 0.14, 6.411], [4.479, 6.776, 9.078], [1.505, 5.872, 12.075], [0.402, 1.132, 10.467], [4.22, 1.172, 8.731], [3.155, 0.839, 9.948], [7.399, 4.626, 5.474], [4.439, 8.884, 5.537], [8.222, 4.952, 7.922], [5.248, 6.187, 5.44], [5.549, 1.715, 9.502], [1.017, 6.368, 7.916], [5.783, 4.693, 5.858], [9.318, 7.638, 8.544], [2.723, 4.914, 18.098], [7.763, 1.495, 13.008], [3.078, 9.318, 11.857], [3.412, 0.326, 11.471], [0.595, 10.062, 12.641], [8.778, 4.847, 6.375], [5.756, 7.157, 12.535], [7.301, 9.563, 6.914], [8.658, 9.953, 6.135], [0.631, 1.933, 13.975], [1.593, 4.415, 12.805], [10.303, 7.266, 7.3], [7.094, 2.223, 11.596], [10.142, 0.188, 8.231], [4.367, 7.405, 7.605], [8.243, 3.175, 10.579], [7.586, 9.566, 8.517], [0.325, 8.695, 6.646], [10.347, 1.604, 8.998], [0.586, 2.57, 6.371], [9.212, 3.73, 11.679], [6.732, 8.081, 6.512], [9.447, 9.427, 10.54], [4.438, 7.948, 10.182], [8.801, 9.467, 22.623], [5.302, 6.744, 22.822], [1.802, 8.219, 24.208], [5.31, 7.724, 18.824], [3.544, 1.823, 24.632], [0.048, 0.382, 23.102], [5.295, 4.215, 22.626], [0.048, 5.631, 23.109], [7.066, 5.489, 20.961], [5.304, 8.218, 24.213], [3.78, 5.527, 20.947], [7.62, 1.294, 16.017], [7.05, 0.38, 23.109], [8.13, 4.902, 18.645], [7.048, 1.82, 24.637], [6.951, 2.954, 20.732], [0.052, 9.514, 24.575], [1.8, 6.744, 22.82], [10.249, 5.602, 20.818], [8.688, 4.133, 20.48], [1.798, 1.495, 22.816], [4.036, 1.753, 16.999], [8.796, 2.967, 24.213], [1.812, 9.539, 20.504], [3.566, 0.112, 20.939], [2.257, 10.32, 18.618], [6.327, 4.236, 17.327], [6.419, 2.367, 18.138], [1.796, 2.966, 24.209], [7.055, 9.514, 24.585], [0.347, 4.817, 17.626], [3.839, 2.725, 20.092], [3.551, 7.074, 24.632], [6.61, 0.628, 13.69], [5.33, 5.122, 18.925], [5.152, 3.98, 20.616], [2.315, 9.417, 16.777], [8.933, 8.827, 17.257], [0.048, 1.819, 24.633], [3.55, 5.631, 23.107], [8.801, 6.745, 22.821], [7.573, 1.434, 19.5], [3.577, 6.456, 19.153], [8.798, 1.497, 22.82], [5.261, 7.895, 16.613], [0.024, 10.445, 20.961], [3.554, 9.516, 24.584], [0.053, 7.072, 24.636], [5.495, 0.083, 18.957], [8.863, 9.152, 20.523], [5.307, 9.465, 22.627], [5.3, 1.493, 22.823], [5.465, 9.086, 13.927], [8.803, 8.218, 24.21], [7.049, 5.63, 23.11], [8.619, 10.239, 18.822], [1.342, 6.362, 19.198], [3.549, 0.381, 23.106], [7.039, 4.262, 24.587], [1.806, 9.466, 22.622], [1.987, 10.226, 14.916], [5.296, 2.968, 24.212], [7.176, 0.124, 21.012], [9.234, 2.466, 19.661], [5.241, 9.22, 20.452], [8.79, 4.217, 22.629], [7.053, 7.07, 24.638], [1.796, 4.215, 22.626], [7.02, 6.617, 19.242], [0.041, 4.262, 24.583], [3.545, 4.266, 24.584], [3.369, 2.595, 14.86], [5.355, 7.686, 13.747], [9.819, 4.986, 14.73], [3.205, 7.629, 17.264], [9.206, 7.198, 16.097], [4.931, 3.776, 16.087], [7.962, 3.672, 16.178], [0.28, 7.953, 20.551], [6.654, 6.293, 17.079], [10.198, 3.589, 13.444], [8.242, 2.598, 14.095], [2.984, 6.597, 11.955], [3.11, 3.135, 13.084], [9.222, 5.272, 16.721], [4.559, 3.209, 11.689], [4.06, 2.714, 16.014], [9.703, 6.888, 14.167], [0.411, 6.627, 20.196], [7.935, 2.469, 15.515], [9.004, 0.848, 12.291], [8.768, 7.652, 18.871], [4.402, 9.727, 16.457], [7.009, 8.152, 20.659], [5.924, 0.484, 16.888], [1.44, 5.241, 18.236], [3.758, 1.214, 18.973], [4.955, 7.013, 14.823], [0.327, 9.228, 16.949], [6.945, 9.142, 16.709], [6.308, 9.867, 13.216], [3.343, 8.161, 20.333]]}, "structure_after_r2SCAN": {"cell_angstrom": [10.5, 10.5, 30.0], "elements": "O Si O O Si O O O Si O O O Si Si O O Si O O Si Si Si O O O O O O O Si Si O O Si O Si Si O Si O O O O O O O Si O O Si O Si O Si O Si O O O Si O O O Si O O Si Si O O O O O O Hf O O Hf O Hf O Hf O O Hf O O O O O O Hf O O Hf Hf O O Hf O Hf O O O O O O Hf Hf Hf O Hf O Hf Hf O Hf O O O O Hf O O O Hf Hf O O Hf O O O Hf O O Hf O O O Hf O O O B O O O O O O O Sc O O Sc Sc O B Sc B B O O O O Sc B Sc O O O B O", "tags": "111010011110011110000000011011011100110100001000111110100110100100001011222122221211212122112121111122112111112221121122112212211222121112221221111111111111111111111111111111", "positions_angstrom": [[0.515, 6.951, 12.795], [10.122, 0.1, 11.46], [5.955, 6.153, 9.223], [5.727, 4.44, 7.45], [3.064, 7.969, 11.046], [9.86, 3.636, 6.051], [4.069, 10.345, 7.789], [7.547, 7.712, 10.481], [1.4, 0.633, 13.695], [7.03, 4.012, 9.922], [8.167, 7.123, 13.022], [3.89, 1.062, 5.447], [5.192, 7.603, 6.235], [5.49, 2.059, 11.082], [0.967, 5.535, 10.519], [3.231, 5.754, 9.207], [1.714, 6.354, 9.356], [2.062, 2.992, 5.799], [9.553, 6.292, 6.209], [6.739, 4.906, 8.608], [4.602, 10.347, 6.244], [10.162, 10.208, 6.676], [0.714, 2.523, 7.987], [4.682, 3.587, 5.362], [3.867, 2.398, 7.705], [7.111, 9.44, 12.289], [2.597, 1.222, 12.588], [0.279, 1.008, 5.879], [8.923, 2.324, 9.382], [8.481, 8.623, 9.533], [3.622, 2.554, 6.086], [1.867, 7.89, 9.924], [4.998, 0.628, 11.714], [7.131, 7.809, 12.049], [6.201, 0.14, 6.411], [4.479, 6.776, 9.078], [1.441, 5.919, 12.062], [0.409, 1.15, 10.464], [4.22, 1.172, 8.731], [3.159, 0.87, 9.949], [7.399, 4.626, 5.474], [4.439, 8.884, 5.537], [8.222, 4.952, 7.922], [5.248, 6.187, 5.44], [5.565, 1.703, 9.485], [1.017, 6.368, 7.916], [5.783, 4.693, 5.858], [9.318, 7.638, 8.544], [2.692, 5.154, 18.161], [7.784, 1.598, 13.025], [3.049, 9.352, 11.83], [3.418, 0.359, 11.478], [0.586, 10.123, 12.658], [8.778, 4.847, 6.375], [5.652, 7.302, 12.558], [7.301, 9.563, 6.914], [8.658, 9.953, 6.135], [0.638, 2.024, 13.939], [1.556, 4.477, 12.806], [10.303, 7.266, 7.3], [7.102, 2.253, 11.581], [10.142, 0.188, 8.231], [4.367, 7.405, 7.605], [8.251, 3.196, 10.577], [7.586, 9.566, 8.517], [0.325, 8.695, 6.646], [10.347, 1.604, 8.998], [0.586, 2.57, 6.371], [9.216, 3.764, 11.669], [6.732, 8.081, 6.512], [9.442, 9.46, 10.551], [4.425, 7.948, 10.178], [8.785, 9.759, 22.659], [5.285, 7.036, 22.858], [1.786, 8.51, 24.244], [5.259, 7.975, 18.848], [3.527, 2.114, 24.667], [0.032, 0.674, 23.137], [5.278, 4.507, 22.661], [0.032, 5.923, 23.144], [7.052, 5.767, 20.981], [5.287, 8.509, 24.248], [3.771, 5.796, 20.985], [7.528, 1.524, 16.015], [7.033, 0.672, 23.145], [8.091, 5.152, 18.654], [7.031, 2.112, 24.673], [6.947, 3.223, 20.756], [0.035, 9.805, 24.611], [1.783, 7.036, 22.856], [10.217, 5.88, 20.84], [8.673, 4.404, 20.514], [1.782, 1.786, 22.852], [3.97, 1.972, 17.039], [8.779, 3.259, 24.248], [1.774, 9.798, 20.558], [3.534, 0.382, 20.963], [2.225, 10.528, 18.651], [6.261, 4.476, 17.347], [6.392, 2.621, 18.155], [1.78, 3.258, 24.245], [7.038, 9.806, 24.621], [0.31, 5.044, 17.706], [3.855, 2.978, 20.165], [3.535, 7.366, 24.667], [6.617, 0.744, 13.69], [5.305, 5.371, 18.956], [5.153, 4.249, 20.668], [2.28, 9.626, 16.837], [8.893, 9.045, 17.28], [0.032, 2.111, 24.669], [3.533, 5.923, 23.142], [8.784, 7.036, 22.857], [7.567, 1.713, 19.525], [3.544, 6.701, 19.217], [8.782, 1.789, 22.855], [5.21, 8.116, 16.646], [-0.01, 10.716, 20.978], [3.537, 9.808, 24.619], [0.036, 7.363, 24.672], [5.435, 0.334, 18.99], [8.829, 9.435, 20.558], [5.29, 9.756, 22.662], [5.283, 1.785, 22.859], [5.399, 9.245, 13.934], [8.786, 8.51, 24.245], [7.032, 5.921, 23.146], [8.575, 10.49, 18.818], [1.309, 6.632, 19.226], [3.532, 0.672, 23.142], [7.023, 4.554, 24.622], [1.789, 9.757, 22.658], [1.994, 10.327, 14.908], [5.279, 3.26, 24.247], [7.182, 0.407, 21.032], [9.224, 2.745, 19.686], [5.19, 9.477, 20.493], [8.774, 4.508, 22.664], [7.037, 7.362, 24.673], [1.78, 4.507, 22.662], [6.984, 6.882, 19.27], [0.025, 4.554, 24.618], [3.528, 4.557, 24.619], [3.368, 2.755, 14.856], [5.262, 7.843, 13.777], [9.846, 5.113, 14.776], [3.155, 7.859, 17.292], [9.186, 7.383, 16.11], [4.842, 4.007, 16.136], [7.87, 3.91, 16.132], [0.243, 8.226, 20.572], [6.6, 6.536, 17.091], [10.176, 3.695, 13.484], [8.241, 2.74, 14.084], [2.921, 6.641, 11.96], [3.097, 3.215, 13.075], [9.192, 5.465, 16.778], [4.559, 3.191, 11.673], [4.013, 2.918, 16.047], [9.666, 6.984, 14.194], [0.373, 6.903, 20.217], [7.86, 2.691, 15.514], [9.009, 0.922, 12.301], [8.746, 7.898, 18.897], [4.358, 9.954, 16.469], [6.969, 8.431, 20.667], [5.861, 0.701, 16.944], [1.411, 5.488, 18.295], [3.693, 1.478, 19.038], [4.851, 7.193, 14.86], [0.269, 9.484, 16.916], [6.904, 9.367, 16.723], [6.318, 9.966, 13.258], [3.311, 8.419, 20.384]]}, "run_times": ["melt and quench of 2 cells with the learned potential PET-MAD, 64 runs (174 atoms): 3,039 to 5,379 s each on 4 vCPUs (AMD EPYC).", "r²SCAN relaxation, 127 runs (174 atoms): 98 to 826 s each on 16 vCPUs (AMD EPYC, Intel Xeon).", "HSE06 single point, 4 runs (174 atoms): 584 to 919 s each on 16 vCPUs (AMD EPYC, Intel Xeon)."]}